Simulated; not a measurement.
{"formula": "MnV3(PO4)6", "space_group": "P1", "property": "orbital make-up of the electronic states", "method": {"name": "r²SCAN+U (U = 1.7 eV on Mn and 1 eV on V), with Löwdin's projections of the states", "program": "our DFT code", "known_error": "In our tests on eleven compounds of Cr to Ni, VASP's U, which acts on other orbitals than our DFT code's, gave the d states 1 to 9 points more of the valence edge, in one made the lowest empty state another band's, and moved the d states' centre up by up to 0.4 eV and the anion's p down by up to 0.6 in the five where those were compared, while another choice of orbitals often changes a share by 10 to 60% of itself."}, "notes": ["Our DFT code projects the states on free atoms' orbitals, made orthogonal by Löwdin's method, and our own script averages over energy, so counts and shares are approximate.", "A shell's centre is the mean energy of the middle 80% of its filled states, over all its element's atoms, and its marks are the means around their 10% and 90% points. Its count includes its share of the bonds, so a formally empty shell has one too.", "What a shell has below the lowest energy that is counted, as in the 2s bands of N, O and F, is left out, so its count can be short.", "Energies are from the valence-band top, and states are counted down to −12 eV. A shell may have gaps between its marks, so its centre is a mean and needn't be a level. Weight in a distant band can pull a mark far out, and the centre too.", "The U lowers the filled states of the shell that it acts on and raises the empty ones, so these figures depend on its size.", "The shares of the highest filled and the lowest empty state are means over any states that are degenerate with them. Those within 0.3 eV can differ, since a flatter band nearby can outweigh that state.", "The rest of the states lies in shells that aren't named, such as most elements' outer s, or in no orbital, as between the atoms. Most metals' empty p shells aren't projected on, so their neighbours' counts and shares take in part of that weight.", "The remaining notes are on the crystal's structure and ground state.", "In our tests on oxides, the gap in r²SCAN with a U missed measured ones by 0.5 eV on average, and was about as often too wide as too narrow.", "r²SCAN+U can choose the wrong magnetic order, or give one to a crystal that really has none.", "With a U, an order of the d orbitals can distort a crystal far more than it really does."], "caution": "The crystal's structure or ground state is in some doubt; see the notes after the results.", "values": {"filled_shells": {"Mn 3d": {"electrons_per_atom": 4.7, "centre_eV": -5.17, "lower_mark_eV": -7.5, "upper_mark_eV": -2.2}, "V 3d": {"electrons_per_atom": 2.8, "centre_eV": -4.84, "lower_mark_eV": -8.5, "upper_mark_eV": -1.3}, "P 3p": {"electrons_per_atom": 1.0, "centre_eV": -6.16, "lower_mark_eV": -7.7, "upper_mark_eV": -3.0}, "O 2p": {"electrons_per_atom": 4.9, "centre_eV": -3.94, "lower_mark_eV": -7.7, "upper_mark_eV": -1.5}}, "shares_within_0.3_eV_of_the_valence_band_top_percent": {"V 3d": 62, "O 2p": 34, "P 3p": 2, "the rest": 3}, "shares_within_0.3_eV_of_the_conduction_band_bottom_percent": {"V 3d": 70, "O 2p": 22, "Mn 3d": 3, "P 3p": 2, "the rest": 3}, "shares_of_the_highest_filled_state_percent": {"V 3d": 60, "O 2p": 35, "P 3p": 1, "the rest": 3}, "shares_of_the_lowest_empty_state_percent": {"V 3d": 53, "Mn 3d": 19, "O 2p": 18, "P 3p": 3, "the rest": 7}, "other_spins_edge_below_the_valence_band_top_eV": 0.97, "other_spins_edge_above_the_conduction_band_bottom_eV": 0.16, "top_and_bottom_have_opposite_spins": false}, "structure": {"cell": {"a": 8.223, "b": 8.242, "c": 8.581, "alpha": 61.38, "beta": 61.39, "gamma": 60.1}, "sites": [["Mn", "1a", 0, 0, 0], ["V", "1a", 0.2933, 0.2833, 0.1342], ["V", "1a", 0.5073, 0.5082, 0.482], ["V", "1a", 0.7858, 0.7793, 0.651], ["P", "1a", 0.1148, 0.389, 0.8166], ["P", "1a", 0.1772, 0.892, 0.3104], ["P", "1a", 0.3917, 0.6781, 0.8166], ["P", "1a", 0.6241, 0.1767, 0.3096], ["P", "1a", 0.6768, 0.1119, 0.819], ["P", "1a", 0.8941, 0.6196, 0.3125], ["O", "1a", 0.0198, 0.8281, 0.4922], ["O", "1a", 0.0969, 0.4652, 0.2751], ["O", "1a", 0.1302, 0.1875, 0.8401], ["O", "1a", 0.1351, 0.398, 0.9803], ["O", "1a", 0.162, 0.0922, 0.289], ["O", "1a", 0.1666, 0.8768, 0.1448], ["O", "1a", 0.1857, 0.8335, 0.8483], ["O", "1a", 0.2719, 0.4515, 0.6346], ["O", "1a", 0.3794, 0.737, 0.3317], ["O", "1a", 0.4165, 0.481, 0.9694], ["O", "1a", 0.4476, 0.6496, 0.6297], ["O", "1a", 0.4623, 0.1707, 0.2724], ["O", "1a", 0.4857, 0.1155, 0.9815], ["O", "1a", 0.5458, 0.7512, 0.7926], ["O", "1a", 0.5497, 0.3765, 0.3359], ["O", "1a", 0.6383, 0.2768, 0.6389], ["O", "1a", 0.6536, 0.0144, 0.4905], ["O", "1a", 0.7397, 0.549, 0.3336], ["O", "1a", 0.7529, 0.9132, 0.7864], ["O", "1a", 0.8166, 0.1682, 0.1458], ["O", "1a", 0.8349, 0.6448, 0.5003], ["O", "1a", 0.8358, 0.1286, 0.8475], ["O", "1a", 0.8673, 0.8184, 0.1561], ["O", "1a", 0.9107, 0.5457, 0.7993]], "relaxed_in": "r²SCAN+U (U = 1.7 eV on Mn and 1 eV on V)", "starting_structure": "a calculated one from the Materials Project"}, "ground_state": {"method": "r²SCAN+U", "program": "our DFT code", "energy_above_hull_meV_per_atom": 34, "magnetic_order": "ferromagnetic", "kind_of_order_is_decided_in_this_method": false}, "notes_on_the_results": {"notes": ["The remaining notes are on the crystal's structure and ground state.", "The crystal's relaxation began in space group R3 with 34 atoms in the primitive cell, and didn't keep that symmetry.", "The magnetic order is undecided, since the lowest states are too close to rank with confidence.", "The electrons with a U may settle in several states, and this is the lowest that a search found in this cell."]}, "run_times": {"this_property": ["Our DFT code, r²SCAN+U single point with density of states (68 atoms, 48 k-points, 245-point k-mesh for the density of states, spin-polarised): 33 min on 16 vCPUs (AMD EPYC)."]}}